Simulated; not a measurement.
{"formula": "CsYSnI6", "space_group": "P312", "property": "electric field gradients and quadrupole couplings", "method": {"name": "r²SCAN+rVV10", "program": "dft", "known_error": "In our tests on 74 crystals, 83 quadrupole couplings of various elements lay typically 10% from the measured ones, and within 25% four times in five, though small ones can be far off."}, "notes": ["The gradients are for atoms at rest. Vzz is the tensor's principal value of largest size. A coupling is the size of eQVzz/h, for the isotope's tabulated quadrupole moment Q (Stone, IAEA, INDC(NDS)-0833, 2021).", "Spin–orbit coupling is left out, which can move the gradients at and beside Sn and I. In our tests it moved some heavy elements' by next to nothing, and Bi's in Bi₂Se₃ by over half.", "The remaining notes are on the crystal's structure and ground state.", "The gap of a halide in r²SCAN+rVV10 is typically 25 to 35% too narrow, by our tests.", "With spin–orbit coupling a gap in r²SCAN+rVV10 is usually too narrow, so it needn't be nearer the real one than the gap without."], "values": {"sites": {"Cs": {"Vzz_1e21_V_per_m2": -0.71, "asymmetry": 0.0, "isotope": "133Cs", "quadrupole_coupling_size_MHz": 0.059, "highest_NQR_line_MHz": 0.013}, "Y": {"Vzz_1e21_V_per_m2": -1.02, "asymmetry": 0.0}, "Sn": {"Vzz_1e21_V_per_m2": -0.78, "asymmetry": 0.0}, "I": {"Vzz_1e21_V_per_m2": -17.3, "asymmetry": 0.59, "Vzz_axis": "at 88° to its shortest bond (to Y)", "isotope": "127I", "quadrupole_coupling_size_MHz": 287, "highest_NQR_line_MHz": 81.2}}}, "structure": {"cell": {"a": 8.068, "c": 7.876}, "sites": [["Cs", "1a", 0, 0, 0], ["Y", "1d", "1/3", "2/3", 0.5], ["Sn", "1f", "2/3", "1/3", 0.5], ["I", "6l", 0.0121, 0.3879, 0.2709]], "relaxed_in": "r²SCAN+rVV10", "starting_structure": "a calculated one from the Alexandria database"}, "ground_state": {"method": "r²SCAN+rVV10", "program": "dft", "energy_above_hull_meV_per_atom": 44, "magnetic_order": "none"}, "notes_on_the_results": {"notes": ["By Löwdin's projections, I's p orbital along the axis of Vzz holds 1.88 electrons, and the two across it 1.72 each on average. These counts move charge from anions to cations, so they compare only between sites with like neighbours, and to about 0.03 electron. In our tests an imbalance of under 0.2 electron followed the gradient poorly."]}, "run_times": {"this_property": ["r²SCAN+rVV10 single point with electric field gradients (9 atoms, 5×5×5 k-mesh): 34 s on 4 vCPUs (Intel Xeon).", "r²SCAN+rVV10 single point (9 atoms, 5×5×5 k-mesh): 84 s on 4 vCPUs (Intel Xeon).", "Together these used 7.9 vCPU-minutes."]}}